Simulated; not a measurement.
{"formula": "SrAu3Be", "space_group": "P4/nmm", "property": "plasma frequency and Fermi velocity", "method": {"name": "r²SCAN", "program": "The DFT code and BoltzTraP2 26.3.1", "known_error": "In our tests on 28 metals, its plasma frequencies missed the measured ones by 13% in the median and were mostly too high, most of all in the magnets Fe and FeSn, at 1.7 and 2.6 times the measured."}, "notes": ["BoltzTraP2 interpolated the bands from 252 irreducible k-points. The sums over the Fermi surface are at 300 K, without spin–orbit coupling. The plasma frequency is Drude's, unscreened. All electrons are taken to have one mean free path λ, which isn't calculated. Correlations that make electrons heavier are left out."], "structure": {"origin_choice": 2, "cell": {"a": 6.375, "c": 4.928}, "sites": [["Sr", "2a", 0.75, 0.25, 0], ["Au", "2c", 0.25, 0.25, 0.1341], ["Au", "4e", 0, 0, 0.5], ["Be", "2c", 0.25, 0.25, 0.6735]], "relaxed_in": "r²SCAN", "starting_structure": "a calculated one, made by putting other elements into a structure from the Materials Project or the Crystallography Open Database and relaxing it with the learned potential PET-OMat"}, "values": {"plasma_frequency_eV": 5.48, "rms_fermi_velocity_1e5_m_per_s": 8.57, "resistivity_times_mean_free_path_1e-16_ohm_m2": 15.0, "lowest_plasma_frequency_eV": 4.84, "highest_plasma_frequency_eV": 5.78, "resistivity_times_mean_free_path_along_best_axis_1e-16_ohm_m2": 13.7, "resistivity_times_mean_free_path_along_worst_axis_1e-16_ohm_m2": 18.2}, "ground_state": {"method": "r²SCAN", "program": "dft", "energy_above_hull_meV_per_atom": 8, "magnetic_order": "none"}, "notes_on_the_results": {"notes": ["The plasma frequency is 5.78 eV in the ab plane and 4.84 along c, with a root mean square of 5.48. On their own k-mesh, these sums have 0.31 states per eV and atom at the Fermi level.", "The resistivity times λ is 13.7 × 10⁻¹⁶ Ω m² in the ab plane and 18.2 along c, with a harmonic mean of 15.0."]}, "run_times": {"this_property": ["r²SCAN single point with band energies (10 atoms, 216 k-points, bands at 48 k-points): 16 s on 4 vCPUs (Intel Xeon).", "r²SCAN single point with band energies, 4 runs (10 atoms, 216 k-points): from 6 s (bands at 112 k-points) to 27 s (bands at 320 k-points) on 16 vCPUs, summing to 69 s.", "BoltzTraP2, band interpolation and Boltzmann transport, 3 runs (10 atoms): from 8 s (4 bands, 48 irreducible k-points) to 10 s (6 bands, 112 irreducible k-points) on 4 vCPUs (AMD EPYC), summing to 27 s.", "Together these used 21 vCPU-minutes."]}}